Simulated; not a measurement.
{"series": "Exchange of Cl in AlClZ2 with NH3, in the gas", "what_changes": "the ligand Z, which stays", "about": "These values are gathered from the members' own records, and the series may have further members that aren't given here. A pair of members is compared in the methods that have both. The methods disagree on it if two put it in opposite orders, each by more than any stated margin, and it's otherwise too close to tell if one is within that margin. Signs are counted likewise. A percentage is null where the mean size is within the margin. Agreement between methods doesn't show that they're right.", "quantities": [{"quantity": "the reaction's enthalpy at 298 K, in kJ/mol", "methods_and_checks": ["Single points, in Gaussian bases, on PBE0-D3(BJ) structures, with shared vibrational and spin–orbit terms. CCSD(T) is in a triple-zeta basis, with MP2's correction to quadruple zeta. A member may never have been made. The check that follows covers only the members that are marked as within it. On 30 measured exchange enthalpies (nearly all the mean, per ligand, of replacing all of a centre's halides, methyls or hydrides with HF or water), ωB97M-V is off by a mean of 5 kJ/mol (11%), and passes the marks that were set beforehand."], "members": [{"member": "AlMe2Cl (Z = Me)", "ωB97M-V": 71.6, "PBE0-D3(BJ)": 74.7, "r²SCAN-D4": 73.4, "ωB97M(2)": 71.0, "CCSD(T)": 69.6}, {"member": "AlEt2Cl (Z = Et)", "ωB97M-V": 73.4, "PBE0-D3(BJ)": 76.5, "r²SCAN-D4": 74.7, "ωB97M(2)": 72.9, "CCSD(T)": 71.2}, {"member": "AlCl3 (Z = Cl)", "ωB97M-V": 49.7, "PBE0-D3(BJ)": 52.4, "r²SCAN-D4": 51.7, "ωB97M(2)": 49.2, "CCSD(T)": 49.7}], "agreement": {"margin": 4.0, "all methods": {"on_each_member's_sign": {"agree": 3, "disagree": 0}, "on_each_pair's_order": {"agree": 2, "disagree": 0, "too_close_to_tell": 1}}, "PBE0-D3(BJ) against ωB97M-V": {"on_each_member's_sign": {"agree": 3, "disagree": 0}, "on_each_pair's_order": {"agree": 2, "disagree": 0, "too_close_to_tell": 1}, "mean_difference": 2.97, "mean_absolute_difference_as_percent_of_the_mean_size": 4.6, "mean_absolute_difference_in_changes_between_members_as_percent_of_their_mean_size": 1.7}, "r²SCAN-D4 against ωB97M-V": {"on_each_member's_sign": {"agree": 3, "disagree": 0}, "on_each_pair's_order": {"agree": 2, "disagree": 0, "too_close_to_tell": 1}, "mean_difference": 1.7, "mean_absolute_difference_as_percent_of_the_mean_size": 2.6, "mean_absolute_difference_in_changes_between_members_as_percent_of_their_mean_size": 3.0}, "ωB97M(2) against ωB97M-V": {"on_each_member's_sign": {"agree": 3, "disagree": 0}, "on_each_pair's_order": {"agree": 2, "disagree": 0, "too_close_to_tell": 1}, "mean_difference": -0.533, "mean_absolute_difference_as_percent_of_the_mean_size": 0.8, "mean_absolute_difference_in_changes_between_members_as_percent_of_their_mean_size": 0.4}, "CCSD(T) against ωB97M-V": {"on_each_member's_sign": {"agree": 3, "disagree": 0}, "on_each_pair's_order": {"agree": 2, "disagree": 0, "too_close_to_tell": 1}, "mean_difference": -1.4, "mean_absolute_difference_as_percent_of_the_mean_size": 2.2, "mean_absolute_difference_in_changes_between_members_as_percent_of_their_mean_size": 9.3}}}]}